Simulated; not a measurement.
{"formula": "MnN2Cl2", "space_group": "C2/m", "property": "refractive index and optical absorption", "method": {"name": "r²SCAN+rVV10 by independent particles, moved to HSE06's gap, without excitons, local fields, phonons or spin–orbit coupling", "program": "dft", "known_error": "We have no test on magnets, and in our tests on 54 other crystals with direct gaps over 1.2 eV, it missed the refractive index measured below the gap by 3% on average."}, "notes": ["In a magnet one shift for all transitions is crude, and those within an ion's own shell, which colour many such crystals, are missing. Its magnetic order, with its orbitals, has less symmetry than the given structure, and so adds to any difference between polarisations. Domains, or warmth, would average that part out. Local fields would lower the index and the absorption most for light polarised perpendicular to its layers. In our tests on four layered semiconductors, that index less the one within the layers was 0.2 to 0.6 too high, so a large birefringence may be half the real one, and a small one many times too small or of the wrong sign.", "The onsets share the error of HSE06's gap. We have no test on such salts of divalent manganese, and in our tests on ten ionic halides without moments, to which it gave 4 to 6 eV, HSE06 was 1.1 to 2.6 eV narrower than the measured band gap.", "The remaining notes are on the crystal's structure and ground state.", "Without a U, the gap in r²SCAN+rVV10 of a compound with moments on an open d shell can be several times too narrow.", "r²SCAN+rVV10 can choose the wrong magnetic order, or give one to a crystal that really has none."], "caution": "The crystal's structure or ground state is in some doubt; see the notes after the results.", "structure": {"cell": {"a": 6.36, "b": 3.653, "c": 9.273, "beta": 96.99}, "sites": [["Mn", "2a", 0, 0, 0], ["N", "4i", 0.0502, 0, 0.4561], ["Cl", "4i", 0.3594, 0, 0.151]], "relaxed_in": "r²SCAN+rVV10", "starting_structure": "a calculated one from the Alexandria database"}, "values": {"refractive_index_at_long_wavelengths": 1.64, "electronic_permittivity": 2.7, "refractive_index_at_589_nm": 1.66, "refractive_index_at_589_nm_by_polarisation": {"at 40° from c": 1.63, "along b": 1.65, "at 33° from a": 1.71}, "birefringence_at_long_wavelengths": 0.081, "birefringence_at_589_nm": 0.083, "abbe_number": 49, "onset_of_direct_absorption_at_1_per_μm_eV": 5.26, "onset_above_band_gap_eV": 0.04, "onset_of_direct_absorption_at_10_per_μm_eV": 6.81, "direct_absorption_at_589_nm_per_μm": 0, "efficiency_of_an_ideal_solar_cell_0.5_μm_thick_by_direct_absorption_percent": 0.0}, "ground_state": {"method": "r²SCAN+rVV10", "program": "dft", "energy_above_hull_meV_per_atom": 5, "magnetic_order": "antiferromagnetic"}, "notes_on_the_results": {"notes": ["Every transition is moved up by 1.88 eV, which makes the least direct gap 5.24 eV, as in HSE06. The band gap in HSE06 is 5.22 eV, and without phonons nothing is absorbed between the two.", "The transition across r²SCAN+rVV10's least direct gap is weak: its Kane energy 2|p|²/m is 0.04 eV, as a mean over polarisations. That is summed over the 2 transitions within about 0.03 eV of the lowest. The first transition at that point whose mean Kane energy is 1 eV or more lies 2.82 eV higher.", "Some polarisation reaches 1 per μm at 5.24 eV, and at 5.41 eV all of them do, a spread of 0.17 eV. The first polarisation lies nearly perpendicular to the bc plane and the last perpendicular to the ab plane, 77° apart.", "Up to 12 eV, the mean ε₂, smoothed by 0.1 eV, has peaks of 0.46 at 5.7 eV, 2.0 at 8.1 eV, 3.3 at 9.4 eV and 3.0 at 10.8 eV.", "The remaining notes are on the crystal's structure and ground state.", "In its magnetic order, a distortion shifts atoms by up to 0.01 Å, which is averaged out in the structure that is given."]}, "run_times": {"this_property": ["HSE06 single point with band energies (20 atoms, 12 k-points, bands at 10 k-points, spin-polarised): 22 s on 16 vCPUs (AMD EPYC).", "r²SCAN+rVV10 single point with independent-particle optics (20 atoms, 96 k-points, 179 bands, k·p interpolation between the k-points, spin-polarised): 62 s on 16 vCPUs (AMD EPYC).", "r²SCAN+rVV10 single point with independent-particle optics (20 atoms, 96 k-points, 1 k-point for the optics, 58 empty bands, spin-polarised): 23 s on 16 vCPUs (AMD EPYC).", "Together these used 29 vCPU-minutes."]}}